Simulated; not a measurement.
{"formula": "Sc4FeAu3", "space_group": "P4/mmm", "property": "magnetic moments under pressure", "method": {"name": "r²SCAN, from cells of slightly less and more volume with the shape and atoms relaxed, at 0 K", "program": "dft", "known_error": "In our tests of r²SCAN on three strongly magnetic metals, the net moment's fall with pressure was within 12% of the measured one in two of them, but three times too small in YFe₂, and in 29 crystals whose d ln m/d ln V was 1 or more, another meta-GGA found no magnetic order in half, and typically differed by a factor of two in the rest."}, "notes": ["The values leave out spin–orbit coupling.", "The remaining notes are on the crystal's structure and ground state.", "r²SCAN puts the magnetic metals Cr, Fe and Co too low in energy beside many of their compounds, so one that has been made can seem unstable, most of all where that element is among its competing phases.", "r²SCAN can give a metal moments that are too large, or that the real one lacks, and can choose the wrong order."], "caution": "Some of these results are doubtful; see the notes after them.", "values": {"log_moment_slope_with_log_volume": 1.65, "hydrostatic_bulk_modulus_GPa": 101}, "structure": {"cell": {"a": 3.329, "c": 13.471}, "sites": [["Sc", "2g", 0, 0, 0.1144], ["Sc", "2g", 0, 0, 0.3711], ["Fe", "1c", 0.5, 0.5, 0], ["Au", "1d", 0.5, 0.5, 0.5], ["Au", "2h", 0.5, 0.5, 0.244]], "relaxed_in": "r²SCAN", "starting_structure": "a guess, made by putting other elements into a known structure and scaling its cell"}, "ground_state": {"method": "r²SCAN", "program": "dft", "energy_above_hull_meV_per_atom": 75, "magnetic_order": "ferromagnetic", "kind_of_order_is_decided_in_this_method": false}, "notes_on_the_results": {"notes": ["With 2% less and more volume (steps of 0.02 in ln V), and the shape and atoms relaxed, in the same magnetic order, the pressure changes by +2.11 and −1.94 GPa, which is a bulk modulus of 101 GPa. Each 1% of volume changes a by 0.34% and c by 0.33%.", "The integral of the spin density's size, which is 0.50 μB per atom, changes by −3.56% when squeezed and by +3.06% when stretched, so d ln m/d ln V is 1.65. The net moment changes by −0.097 and +0.100 μB per formula unit.", "Its elastic constants didn't settle whether the structure is mechanically stable, and these results are for it with its symmetry kept.", "The remaining notes are on the crystal's structure and ground state.", "The magnetic order is undecided, since the lowest states are too close to rank with confidence."]}, "run_times": {"this_property": ["r²SCAN relaxation in a fixed cell, 7 runs (8 atoms, 576 k-points, spin-polarised): from 16 s (1 step) to 52 s (3 steps) on 16 vCPUs (Intel Xeon), summing to 3.8 min."]}}